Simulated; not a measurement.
{"formula": "Pt7Ge", "space_group": "Fm-3m", "property": "plasma frequency and Fermi velocity", "method": {"name": "r²SCAN", "program": "The DFT code and BoltzTraP2 26.3.1", "known_error": "In our tests on 28 metals, its plasma frequencies missed the measured ones by 13% in the median and were mostly too high, most of all in the magnets Fe and FeSn, at 1.7 and 2.6 times the measured."}, "notes": ["BoltzTraP2 interpolated the bands from 165 irreducible k-points. The sums over the Fermi surface are at 300 K, without spin–orbit coupling. The plasma frequency is Drude's, unscreened. All electrons are taken to have one mean free path λ, which isn't calculated. Correlations that make electrons heavier are left out."], "structure": {"cell": {"a": 7.877}, "sites": [["Pt", "4a", 0, 0, 0], ["Pt", "24d", 0, 0.25, 0.25], ["Ge", "4b", 0.5, 0.5, 0.5]], "relaxed_in": "r²SCAN", "starting_structure": "a calculated one from the Alexandria database"}, "values": {"plasma_frequency_eV": 4.35, "rms_fermi_velocity_1e5_m_per_s": 3.12, "resistivity_times_mean_free_path_1e-16_ohm_m2": 8.69}, "ground_state": {"method": "r²SCAN", "program": "dft", "energy_above_hull_meV_per_atom": 37, "magnetic_order": "none"}, "run_times": {"this_property": ["r²SCAN single point with band energies, 3 runs (8 atoms, 7×7×7 k-mesh): from 9 s (bands at 35 k-points) to 15 s (bands at 165 k-points) on 4 vCPUs (AMD EPYC), summing to 35 s.", "r²SCAN single point with band energies, 2 runs (8 atoms, 7×7×7 k-mesh, bands at 320 k-points): 10 to 12 s each on 16 vCPUs (AMD EPYC).", "BoltzTraP2, band interpolation and Boltzmann transport, 3 runs (8 atoms, 13 bands): from 6 s (72 irreducible k-points) to 8 s (165 irreducible k-points) on 4 vCPUs (Intel Xeon), summing to 21 s.", "Together these used 9.6 vCPU-minutes."]}}